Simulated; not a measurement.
{"formula": "MgFe4Sn6", "space_group": "I-42m", "property": "relaxed structure and formation energy", "method": {"name": "r²SCAN", "program": "dft", "known_error": "On magnetic metals in our tests, it missed measured formation enthalpies by 0.08 eV per atom and volumes by 2% on average. Its competing phases and elements may have used any of our builds. Put on one zero, their energies agreed within 0.13 meV per atom in nine of ten, but about one magnetic run in fifty ended in another state."}, "notes": ["A learned potential took the relaxation's first steps, and DFT finished it. No distortion of lower symmetry was looked for, except any that an order of spins or orbitals brings, so the crystal may be unstable against one.", "The values with spin–orbit coupling rest on a further run, with no atom moved and the spins started along c. All the others leave it out.", "The hull is built from a list of measured and predicted phases of these elements, in the same method. Most of those were relaxed by a learned potential and then loosely by DFT, which in a few left the potential's cell as it was.", "In our tests the cohesive energies of 22 transition metals missed by 0.4 eV per atom on average, and a compound carries its elements' errors in proportion.", "The states at the Fermi level are averaged over about 0.1 eV.", "A label such as Sn1 counts that element's sites, in the structure's order.", "Our list of phases has no other structure of this formula, so none was compared.", "r²SCAN puts the magnetic metals Cr, Fe and Co too low in energy beside many of their compounds, so one that has been made can seem unstable, most of all where that element is among its competing phases. In our tests, the formation energies of CoSb, Co₂P, Zr₂Co, HfCo₂, FeGe, FeSi and Cr₃Si lay about 0.1 to 0.2 eV per atom above measured ones, but those of Pt's alloys with Cr or Fe (CrPt₃, FePt, FePt₃ and Fe₃Pt) lay about as far below. r²SCAN puts grey tin, the reference for Sn, about 0.1 eV per atom too far below white tin, the metal (against the real difference in Mehl et al., arXiv:2010.07168). So a metal's formation energy can be about 0.1 eV too high for each Sn atom, as our fit to measured intermetallics also finds, with a wide scatter. That changes its energy above the hull only where elemental Sn is a competing phase.", "r²SCAN can give a metal moments that are too large, or that the real one lacks, and can choose the wrong order."], "caution": "Some of these results are doubtful; see the notes after them.", "values": {"formation_energy_eV_per_atom": 0.137, "energy_above_hull_meV_per_atom": 172, "cohesive_energy_eV_per_atom": 3.49, "band_gap_eV": 0.0, "states_at_fermi_level_per_eV_per_atom": 0.42, "unenhanced_sommerfeld_coefficient_mJ_per_K2_per_mol_of_atoms": 0.99, "density_g_per_cm3": 7.31, "volume_Å3_per_atom": 19.83, "magnetic_order": "antiferromagnetic", "kind_of_order_is_decided_in_this_method": true, "net_moment_μB_per_formula_unit": 0.0, "formation_energy_with_spin_orbit_eV_per_atom": 0.138, "band_gap_with_spin_orbit_eV": 0.0, "states_at_fermi_level_with_spin_orbit_per_eV_per_atom": 0.42, "dimensions_of_bonding": 3, "is_polar": false, "nearest_neighbours_Å": {"Fe–Fe": 2.5, "Fe–Sn": 2.6, "Mg–Sn": 3.11}, "neighbours": {"Mg": "8 Sn (4 at 3.11 and 4 at 3.36 Å) and 4 Fe at 3.29 Å [4 more Sn at 3.82 Å]", "Fe": "2 Fe at 2.50 Å, 6 Sn (3 at 2.60, 2 at 2.69 and 1 at 2.80 Å) and 1 Mg at 3.29 Å [1 more Fe at 3.04 Å]", "Sn1": "4 Fe at 2.60 Å, 4 Sn at 3.31 Å and 2 Mg at 3.36 Å", "Sn2": "4 Fe (1 at 2.60, 2 at 2.69 and 1 at 2.80 Å), 1 Mg at 3.11 Å and 3 Sn (1 at 3.21 and 2 at 3.31 Å)"}, "lowest_mixture_of_other_formulas": [{"formula": "Sn", "share_of_atoms": 0.5}, {"formula": "Fe", "share_of_atoms": 0.364}, {"formula": "Mg2Sn", "space_group": "Fm-3m", "share_of_atoms": 0.136, "formation_energy_eV_per_atom": -0.26, "structure_is_from": "the Materials Project"}], "energy_above_that_mixture_meV_per_atom": 172}, "structure": {"cell": {"a": 6.72, "c": 9.66}, "sites": [["Mg", "2a", 0, 0, 0], ["Fe", "8i", 0.1601, 0.1601, 0.4343], ["Sn", "4c", 0, 0.5, 0], ["Sn", "8i", 0.1689, 0.1689, 0.7244]], "relaxed_in": "r²SCAN", "before_relaxation": {"source": "a calculated one from the Open Quantum Materials Database", "space_group": "I-42m", "cell": {"a": 6.647, "c": 9.574}, "sites": [["Mg", "2a", 0, 0, 0], ["Fe", "8i", 0.1601, 0.1601, 0.4302], ["Sn", "4c", 0, 0.5, 0], ["Sn", "8i", 0.1744, 0.1744, 0.7205]]}}, "notes_on_the_results": {"notes": ["The formation energy is relative to hcp Mg, ferromagnetic bcc Fe and grey Sn.", "In its magnetic order, a distortion strains the crystal by up to 0.3% and shifts atoms by up to 0.02 Å, which is averaged out in the structure that is given."]}, "run_times": {"relaxation_and_ground_state": ["The learned potential PET-OMat, first guess at the structure, which DFT may not use (11 atoms): 8 s on 4 vCPUs (AMD EPYC).", "r²SCAN single point, 5 runs (11 atoms): from 16 s to 51 s (both of those: 144 k-points, spin-polarised, light settings) on 4 vCPUs, summing to 2.1 min.", "r²SCAN single point, 12 runs (spin-polarised): from 10 s (11 atoms, 144 k-points, light settings) to 52 s (22 atoms, 216 k-points) on 16 vCPUs, summing to 4.0 min.", "r²SCAN relaxation, 6 runs (spin-polarised): from 24 s (11 atoms, 200 k-points, 8 steps) to 2.0 min (22 atoms, 98 k-points, 7 steps) on 16 vCPUs, summing to 6.3 min.", "r²SCAN single point with band energies (22 atoms, 216 k-points, bands at 109 k-points, spin-polarised): 2.1 min on 16 vCPUs (AMD EPYC).", "r²SCAN single point with density of states (22 atoms, 45 k-points, 360-point k-mesh for the density of states, spin-polarised): 51 s on 16 vCPUs (AMD EPYC).", "r²SCAN+SOC single point with density of states (22 atoms, 45 k-points, 360-point k-mesh for the density of states): 95 s on 16 vCPUs (AMD EPYC).", "Together these used 4.1 vCPU-hours."]}}